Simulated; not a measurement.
{"formula": "BaSrBiInO6", "space_group": "F-43m", "property": "electric field gradients and quadrupole couplings", "method": {"name": "r²SCAN", "program": "dft", "known_error": "In our tests on 74 crystals, 83 quadrupole couplings of various elements lay typically 10% from the measured ones, and within 25% four times in five, though small ones can be far off."}, "notes": ["The gradients are for atoms at rest. Vzz is the tensor's principal value of largest size. A coupling is the size of eQVzz/h, for the isotope's tabulated quadrupole moment Q (Stone, IAEA, INDC(NDS)-0833, 2021).", "Spin–orbit coupling is left out, which can move the gradients at and beside Bi and In. In our tests it moved some heavy elements' by next to nothing, and Bi's in Bi₂Se₃ by over half.", "The remaining notes are on the crystal's structure and ground state.", "The gap of an oxide of Zn, Cd, In or tetravalent Sn in r²SCAN is often half the real one."], "values": {"sites": {"Ba": {"Vzz_1e21_V_per_m2": 0.0}, "Sr": {"Vzz_1e21_V_per_m2": 0.0}, "Bi": {"Vzz_1e21_V_per_m2": 0.0}, "In": {"Vzz_1e21_V_per_m2": 0.0}, "O": {"Vzz_1e21_V_per_m2": 11.1, "asymmetry": 0.13, "Vzz_axis": "along ⟨100⟩ (along its bonds to Bi and In)", "isotope": "17O", "quadrupole_coupling_size_MHz": 6.86, "highest_NQR_line_MHz": 2.05}}}, "structure": {"cell": {"a": 8.398}, "sites": [["Ba", "4a", 0, 0, 0], ["Sr", "4b", 0.5, 0.5, 0.5], ["Bi", "4c", 0.25, 0.25, 0.25], ["In", "4d", 0.75, 0.75, 0.75], ["O", "24g", 0.0028, 0.25, 0.25]], "relaxed_in": "r²SCAN", "starting_structure": "a calculated one from the Materials Project"}, "ground_state": {"method": "r²SCAN", "program": "dft", "energy_above_hull_meV_per_atom": 46, "magnetic_order": "none"}, "notes_on_the_results": {"notes": ["Among the atoms of O, Vzz lies along 3 different directions.", "By Löwdin's projections, O's p orbital along the axis of Vzz holds 1.49 electrons, and the two across it 1.78 each on average. These counts move charge from anions to cations, so they compare only between sites with like neighbours, and to about 0.03 electron. In our tests such counts followed large changes of a gradient, but not always those of about 10%.", "The remaining notes are on the crystal's structure and ground state.", "Another structure of this formula, one from the Materials Project in space group P4_2/nnm, lies 33 meV per atom below the crystal."]}, "run_times": {"this_property": ["r²SCAN single point with electric field gradients (10 atoms, 7×7×7 k-mesh): 8 s on 4 vCPUs (AMD EPYC).", "r²SCAN single point (10 atoms, 7×7×7 k-mesh): 10 s on 4 vCPUs (AMD EPYC).", "Together these used 72 vCPU-seconds."]}}